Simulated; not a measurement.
{"material": "amorphous Zr₀.₇La₀.₃O₁.₅₉N₀.₁₈ on 4H-SiC", "family": "amorphous insulators on GaN and silicon carbide", "design": {"channel": "4H-SiC", "host": "Zr", "guest": "La", "share": 0.3, "nitrogen": 0.1}, "what": "one periodic stack of amorphous Zr₀.₇La₀.₃O₁.₅₉N₀.₁₈ and 4H-SiC(0001), with two interfaces", "formula": "La10Zr23C120H24N6O64Si120", "method": "Quenched from the melt with the learned potential PET-MAD, and partly relaxed in r²SCAN with the channel's inner planes held. The barriers use this stack's line-up, HSE06 edges for the channel, and dielectric-dependent PBE0 edges for the vibrating glass. The channel is two mirrored halves, whose backs are capped with hydrogen and face each other across a gap.", "check_against_measurements": {"summary": "Barriers for holes were compared with 18 photoemission values from three groups, mostly of simple oxides on GaN. A change of insulator within one group's values was 0.63 eV off, against 1.03 eV for predicting no change, but among the metal oxides alone it was hardly better than predicting no change. Barriers for electrons failed the same check (1.6 eV off, no better than no change), and oxynitrides, the interface's own dipole and the other properties are unchecked.", "properties": {"barrier for holes": {"bar": "missed, with an error in a change of 0.63 eV, where 0.5 was allowed and predicting no change gives 1.03", "least_change_taken_as_resolved": "0.65 eV"}}, "failed": {"barrier for electrons": "an error in a change of 1.63 eV, against a bar of 0.50 and 1.60 for predicting no change"}}, "known_limit": "Against 12 measured cases on GaN and SiC, ten of this method's conduction edges were within about 0.8 eV, as often high as low. MgO's was about 3 eV too low, and that of an oxide of Al and Ti 1.5 eV too high. So a change in the barrier for electrons between insulators was no better than predicting none.", "caveats": ["By our own rule, a cell is partly crystallised if its cations' strongest Bragg peak is over half a perfect crystal's. Glassy ones have 0.15 to 0.4 of it, and some lie between.", "The hybrid's gaps of these glasses can miss those of real films by about 2 eV either way. Silica's is 9.9 eV against a measured 8.9 (Afanas'ev and Stesmans, 2000), and MgO's barriers on GaN are 2.3 eV for holes and 0.1 for electrons, against a measured 1.2 and 2.8 (Supardan and colleagues, 2019)."], "quench_ps": 13.8, "partly_crystallised": false, "strongest_bragg_peak_of_the_cations": 0.253, "barriers_ev": {"electrons": -0.382, "holes": 1.957}, "r2scan_gap_at_one_k_point_ev": 1.931, "largest_force_left_ev_angstrom": 0.022, "structure_from_learned_potential": {"lattice_angstrom": [[9.228, 5.328, 0.0], [-9.228, 5.328, 0.0], [0.0, 0.0, 44.443]], "sites_fractional": [["Si", 0.998, 0.4966, 0.6169], ["Si", 0.1684, 0.8364, 0.6186], ["Si", 0.0008, 0.9994, 0.6167], ["Si", 0.163, 0.331, 0.6161], ["Si", 0.3275, 0.6668, 0.6148], ["Si", 0.3314, 0.1675, 0.6166], ["Si", 0.4888, 0.4922, 0.6159], ["Si", 0.6606, 0.8284, 0.6201], ["Si", 0.5, 0.0029, 0.6173], ["Si", 0.6666, 0.3388, 0.6152], ["Si", 0.8438, 0.6681, 0.6167], ["Si", 0.8323, 0.1634, 0.6161], ["C", 0.1619, 0.6676, 0.6026], ["C", 0.3333, 0.0011, 0.6033], ["C", 0.1662, 0.1667, 0.6021], ["C", 0.3285, 0.4998, 0.6018], ["C", 0.4992, 0.8345, 0.6033], ["C", 0.4968, 0.3317, 0.6018], ["C", 0.6658, 0.6624, 0.6054], ["C", 0.8293, 0.9946, 0.6035], ["C", 0.6665, 0.1683, 0.6029], ["C", 0.8349, 0.5002, 0.6016], ["C", 0.0039, 0.8355, 0.6025], ["C", 0.9976, 0.3306, 0.6024], ["Si", 0.1653, 0.6672, 0.5601], ["Si", 0.333, 0.9999, 0.5604], ["Si", 0.1665, 0.1665, 0.5599], ["Si", 0.3324, 0.4998, 0.5596], ["Si", 0.5006, 0.8341, 0.5604], ["Si", 0.4993, 0.3329, 0.5596], ["Si", 0.6668, 0.6663, 0.5611], ["Si", 0.8321, 0.9985, 0.5606], ["Si", 0.6666, 0.1668, 0.5601], ["Si", 0.8338, 0.5003, 0.5597], ["Si", 0.001, 0.8337, 0.5601], ["Si", 0.9995, 0.3328, 0.56], ["C", 0.1667, 0.5, 0.5459], ["C", 0.3333, 0.8333, 0.5459], ["C", 0.1667, 1.0, 0.5459], ["C", 0.3333, 0.3333, 0.5459], ["C", 0.5, 0.6667, 0.5459], ["C", 0.5, 0.1667, 0.5459], ["C", 0.6667, 0.5, 0.5459], ["C", 0.8333, 0.8333, 0.5459], ["C", 0.6667, 1.0, 0.5459], ["C", 0.8333, 0.3333, 0.5459], ["C", 0.0, 0.6667, 0.5459], ["C", 0.0, 0.1667, 0.5459], ["Si", 0.1667, 0.5, 0.5033], ["Si", 0.3333, 0.8333, 0.5033], ["Si", 0.1667, 1.0, 0.5033], ["Si", 0.3333, 0.3333, 0.5033], ["Si", 0.5, 0.6667, 0.5033], ["Si", 0.5, 0.1667, 0.5033], ["Si", 0.6667, 0.5, 0.5033], ["Si", 0.8333, 0.8333, 0.5033], ["Si", 0.6667, 1.0, 0.5033], ["Si", 0.8333, 0.3333, 0.5033], ["Si", 0.0, 0.6667, 0.5033], ["Si", 0.0, 0.1667, 0.5033], ["C", 0.1667, 0.6667, 0.4891], ["C", 0.3333, 0.0, 0.4891], ["C", 0.1667, 0.1667, 0.4891], ["C", 0.3333, 0.5, 0.4891], ["C", 0.5, 0.8333, 0.4891], ["C", 0.5, 0.3333, 0.4891], ["C", 0.6667, 0.6667, 0.4891], ["C", 0.8333, 0.0, 0.4891], ["C", 0.6667, 0.1667, 0.4891], ["C", 0.8333, 0.5, 0.4891], ["C", 0.0, 0.8333, 0.4891], ["C", 0.0, 0.3333, 0.4891], ["Si", 0.1667, 0.6667, 0.4466], ["Si", 0.3333, 0.0, 0.4466], ["Si", 0.1667, 0.1667, 0.4466], ["Si", 0.3333, 0.5, 0.4466], ["Si", 0.5, 0.8333, 0.4466], ["Si", 0.5, 0.3333, 0.4466], ["Si", 0.6667, 0.6667, 0.4466], ["Si", 0.8333, 0.0, 0.4466], ["Si", 0.6667, 0.1667, 0.4466], ["Si", 0.8333, 0.5, 0.4466], ["Si", 0.0, 0.8333, 0.4466], ["Si", 0.0, 0.3333, 0.4466], ["C", 1.0, 0.5, 0.4326], ["C", 0.1667, 0.8333, 0.4326], ["C", 0.0, 0.0, 0.4326], ["C", 0.1667, 0.3333, 0.4326], ["C", 0.3333, 0.6667, 0.4326], ["C", 0.3333, 0.1667, 0.4326], ["C", 0.5, 0.5, 0.4326], ["C", 0.6667, 0.8333, 0.4326], ["C", 0.5, 1.0, 0.4326], ["C", 0.6667, 0.3333, 0.4326], ["C", 0.8333, 0.6667, 0.4326], ["C", 0.8333, 0.1667, 0.4326], ["Si", 1.0, 0.5, 0.39], ["Si", 0.1667, 0.8333, 0.39], ["Si", 0.0, 0.0, 0.39], ["Si", 0.1667, 0.3333, 0.39], ["Si", 0.3333, 0.6667, 0.39], ["Si", 0.3333, 0.1667, 0.39], ["Si", 0.5, 0.5, 0.39], ["Si", 0.6667, 0.8333, 0.39], ["Si", 0.5, 1.0, 0.39], ["Si", 0.6667, 0.3333, 0.39], ["Si", 0.8333, 0.6667, 0.39], ["Si", 0.8333, 0.1667, 0.39], ["C", 0.1667, 0.6667, 0.3758], ["C", 0.3333, 0.0, 0.3758], ["C", 0.1667, 0.1667, 0.3758], ["C", 0.3333, 0.5, 0.3758], ["C", 0.5, 0.8333, 0.3758], ["C", 0.5, 0.3333, 0.3758], ["C", 0.6667, 0.6667, 0.3758], ["C", 0.8333, 0.0, 0.3758], ["C", 0.6667, 0.1667, 0.3758], ["C", 0.8333, 0.5, 0.3758], ["C", 0.0, 0.8333, 0.3758], ["C", 0.0, 0.3333, 0.3758], ["H", 0.1667, 0.6667, 0.3517], ["H", 0.3333, 0.0, 0.3517], ["H", 0.1667, 0.1667, 0.3517], ["H", 0.3333, 0.5, 0.3517], ["H", 0.5, 0.8333, 0.3517], ["H", 0.5, 0.3333, 0.3517], ["H", 0.6667, 0.6667, 0.3517], ["H", 0.8333, 0.0, 0.3517], ["H", 0.6667, 0.1667, 0.3517], ["H", 0.8333, 0.5, 0.3517], ["H", 0.0, 0.8333, 0.3517], ["H", 0.0, 0.3333, 0.3517], ["Si", 0.9983, 0.5059, 0.9993], ["Si", 0.1713, 0.8366, 0.001], ["Si", 0.0042, 0.0047, 0.9999], ["Si", 0.1703, 0.3375, 0.0003], ["Si", 0.33, 0.6649, 0.9999], ["Si", 0.3367, 0.1707, 0.0], ["Si", 0.5049, 0.5064, 0.0008], ["Si", 0.674, 0.8416, 0.9987], ["Si", 0.5028, 0.9986, 0.0003], ["Si", 0.6691, 0.3403, 0.9976], ["Si", 0.8409, 0.6745, 0.9997], ["Si", 0.8375, 0.1742, 0.9997], ["C", 0.1666, 0.6678, 0.0144], ["C", 0.3382, 0.0045, 0.0141], ["C", 0.1696, 0.1704, 0.0139], ["C", 0.3357, 0.5025, 0.0145], ["C", 0.5019, 0.8316, 0.0135], ["C", 0.5027, 0.3375, 0.0138], ["C", 0.6725, 0.6739, 0.0131], ["C", 0.8375, 0.0059, 0.0138], ["C", 0.6685, 0.171, 0.013], ["C", 0.8337, 0.5042, 0.014], ["C", 0.0047, 0.8393, 0.0144], ["C", 0.0039, 0.3402, 0.0134], ["Si", 0.1663, 0.6664, 0.0567], ["Si", 0.3344, 0.001, 0.0566], ["Si", 0.1671, 0.1672, 0.0566], ["Si", 0.3335, 0.5003, 0.0568], ["Si", 0.5005, 0.8327, 0.0563], ["Si", 0.5007, 0.3338, 0.0564], ["Si", 0.6678, 0.6682, 0.0563], ["Si", 0.8337, 0.0008, 0.0564], ["Si", 0.6669, 0.1678, 0.056], ["Si", 0.8332, 0.5005, 0.0563], ["Si", 0.0005, 0.8342, 0.0567], ["Si", 0.0007, 0.3347, 0.0563], ["C", 0.1667, 0.5, 0.0707], ["C", 0.3333, 0.8333, 0.0707], ["C", 0.1667, 1.0, 0.0707], ["C", 0.3333, 0.3333, 0.0707], ["C", 0.5, 0.6667, 0.0707], ["C", 0.5, 0.1667, 0.0707], ["C", 0.6667, 0.5, 0.0707], ["C", 0.8333, 0.8333, 0.0707], ["C", 0.6667, 1.0, 0.0707], ["C", 0.8333, 0.3333, 0.0707], ["C", 0.0, 0.6667, 0.0707], ["C", 0.0, 0.1667, 0.0707], ["Si", 0.1667, 0.5, 0.1133], ["Si", 0.3333, 0.8333, 0.1133], ["Si", 0.1667, 1.0, 0.1133], ["Si", 0.3333, 0.3333, 0.1133], ["Si", 0.5, 0.6667, 0.1133], ["Si", 0.5, 0.1667, 0.1133], ["Si", 0.6667, 0.5, 0.1133], ["Si", 0.8333, 0.8333, 0.1133], ["Si", 0.6667, 1.0, 0.1133], ["Si", 0.8333, 0.3333, 0.1133], ["Si", 0.0, 0.6667, 0.1133], ["Si", 0.0, 0.1667, 0.1133], ["C", 0.1667, 0.6667, 0.1275], ["C", 0.3333, 0.0, 0.1275], ["C", 0.1667, 0.1667, 0.1275], ["C", 0.3333, 0.5, 0.1275], ["C", 0.5, 0.8333, 0.1275], ["C", 0.5, 0.3333, 0.1275], ["C", 0.6667, 0.6667, 0.1275], ["C", 0.8333, 0.0, 0.1275], ["C", 0.6667, 0.1667, 0.1275], ["C", 0.8333, 0.5, 0.1275], ["C", 0.0, 0.8333, 0.1275], ["C", 0.0, 0.3333, 0.1275], ["Si", 0.1667, 0.6667, 0.17], ["Si", 0.3333, 0.0, 0.17], ["Si", 0.1667, 0.1667, 0.17], ["Si", 0.3333, 0.5, 0.17], ["Si", 0.5, 0.8333, 0.17], ["Si", 0.5, 0.3333, 0.17], ["Si", 0.6667, 0.6667, 0.17], ["Si", 0.8333, 0.0, 0.17], ["Si", 0.6667, 0.1667, 0.17], ["Si", 0.8333, 0.5, 0.17], ["Si", 0.0, 0.8333, 0.17], ["Si", 0.0, 0.3333, 0.17], ["C", 1.0, 0.5, 0.184], ["C", 0.1667, 0.8333, 0.184], ["C", 0.0, 0.0, 0.184], ["C", 0.1667, 0.3333, 0.184], ["C", 0.3333, 0.6667, 0.184], ["C", 0.3333, 0.1667, 0.184], ["C", 0.5, 0.5, 0.184], ["C", 0.6667, 0.8333, 0.184], ["C", 0.5, 1.0, 0.184], ["C", 0.6667, 0.3333, 0.184], ["C", 0.8333, 0.6667, 0.184], ["C", 0.8333, 0.1667, 0.184], ["Si", 1.0, 0.5, 0.2266], ["Si", 0.1667, 0.8333, 0.2266], ["Si", 0.0, 0.0, 0.2266], ["Si", 0.1667, 0.3333, 0.2266], ["Si", 0.3333, 0.6667, 0.2266], ["Si", 0.3333, 0.1667, 0.2266], ["Si", 0.5, 0.5, 0.2266], ["Si", 0.6667, 0.8333, 0.2266], ["Si", 0.5, 1.0, 0.2266], ["Si", 0.6667, 0.3333, 0.2266], ["Si", 0.8333, 0.6667, 0.2266], ["Si", 0.8333, 0.1667, 0.2266], ["C", 0.1667, 0.6667, 0.2408], ["C", 0.3333, 0.0, 0.2408], ["C", 0.1667, 0.1667, 0.2408], ["C", 0.3333, 0.5, 0.2408], ["C", 0.5, 0.8333, 0.2408], ["C", 0.5, 0.3333, 0.2408], ["C", 0.6667, 0.6667, 0.2408], ["C", 0.8333, 0.0, 0.2408], ["C", 0.6667, 0.1667, 0.2408], ["C", 0.8333, 0.5, 0.2408], ["C", 0.0, 0.8333, 0.2408], ["C", 0.0, 0.3333, 0.2408], ["H", 0.1667, 0.6667, 0.2649], ["H", 0.3333, 0.0, 0.2649], ["H", 0.1667, 0.1667, 0.2649], ["H", 0.3333, 0.5, 0.2649], ["H", 0.5, 0.8333, 0.2649], ["H", 0.5, 0.3333, 0.2649], ["H", 0.6667, 0.6667, 0.2649], ["H", 0.8333, 0.0, 0.2649], ["H", 0.6667, 0.1667, 0.2649], ["H", 0.8333, 0.5, 0.2649], ["H", 0.0, 0.8333, 0.2649], ["H", 0.0, 0.3333, 0.2649], ["O", 0.3476, 0.5413, 0.7017], ["Zr", 0.4098, 0.2535, 0.8599], ["Zr", 0.8772, 0.284, 0.8081], ["O", 0.9848, 0.5101, 0.9621], ["O", 0.9309, 0.9664, 0.7427], ["N", 0.6411, 0.8118, 0.6593], ["Zr", 0.9847, 0.5683, 0.8595], ["O", 0.2698, 0.0533, 0.8431], ["O", 0.5009, 0.9798, 0.9637], ["Zr", 0.8683, 0.0425, 0.9348], ["N", 0.0087, 0.2551, 0.7774], ["O", 0.873, 0.6699, 0.6532], ["O", 0.4582, 0.4641, 0.6525], ["O", 0.8669, 0.7109, 0.7918], ["Zr", 0.3645, 0.5412, 0.8587], ["O", 0.3365, 0.1788, 0.9626], ["O", 0.61, 0.5391, 0.7722], ["Zr", 0.1191, 0.1565, 0.7516], ["Zr", 0.3607, 0.0772, 0.7977], ["O", 0.2345, 0.1274, 0.7114], ["La", 0.8694, 0.0018, 0.6893], ["O", 0.1905, 0.5895, 0.8708], ["Zr", 0.1838, 0.4939, 0.7815], ["O", 0.345, 0.5082, 0.9081], ["O", 0.7035, 0.0605, 0.9061], ["N", 0.9169, 0.9365, 0.8991], ["O", 0.07, 0.5043, 0.7422], ["O", 0.7888, 0.4031, 0.8353], ["La", 0.3448, 0.8616, 0.8571], ["Zr", 0.4499, 0.5492, 0.7429], ["O", 0.488, 0.4168, 0.7132], ["O", 0.5083, 0.2814, 0.8113], ["O", 0.3676, 0.8614, 0.7069], ["O", 0.5315, 0.4779, 0.8488], ["O", 0.5204, 0.1737, 0.7014], ["O", 0.1474, 0.0179, 0.7866], ["O", 0.9984, 0.6686, 0.9009], ["O", 0.5018, 0.5096, 0.9637], ["O", 0.3295, 0.1717, 0.6543], ["O", 0.0626, 0.2395, 0.7151], ["Zr", 0.7872, 0.7622, 0.7542], ["La", 0.4825, 0.7911, 0.9299], ["O", 0.3141, 0.6499, 0.963], ["Zr", 0.7469, 0.207, 0.8743], ["O", 0.84, 0.6683, 0.7216], ["Zr", 0.3528, 0.3652, 0.9377], ["Zr", 0.3302, 0.0232, 0.6857], ["O", 0.1633, 0.3227, 0.6528], ["O", 0.4383, 0.0939, 0.7573], ["O", 0.2834, 0.37, 0.7624], ["O", 0.6709, 0.8473, 0.7833], ["Zr", 0.0092, 0.8639, 0.8191], ["O", 0.8596, 0.3968, 0.8965], ["Zr", 0.8104, 0.5264, 0.9336], ["La", 0.67, 0.5968, 0.6798], ["N", 0.67, 0.354, 0.9588], ["Zr", 0.6971, 0.2127, 0.6783], ["O", 0.6903, 0.8632, 0.961], ["La", 0.5114, 0.1447, 0.9304], ["La", 0.5152, 0.9183, 0.7545], ["O", 0.3248, 0.559, 0.8174], ["Zr", 0.4495, 0.7478, 0.6839], ["Zr", 0.69, 0.905, 0.826], ["La", 0.6072, 0.3293, 0.7432], ["O", 0.1779, 0.8376, 0.9649], ["O", 0.1844, 0.8521, 0.6562], ["O", 0.944, 0.2533, 0.8534], ["O", 0.5034, 0.0187, 0.6549], ["O", 0.858, 0.687, 0.9627], ["O", 0.0267, 0.2214, 0.91], ["N", 0.8972, 0.9555, 0.8375], ["Zr", 0.9188, 0.2962, 0.7367], ["O", 0.3147, 0.669, 0.6514], ["O", 0.9965, 0.4902, 0.6534], ["O", 0.5469, 0.1791, 0.8734], ["O", 0.6893, 0.5855, 0.908], ["O", 0.8336, 0.6605, 0.8479], ["O", 0.3618, 0.664, 0.7598], ["O", 0.7696, 0.2843, 0.7708], ["O", 0.8505, 0.1814, 0.963], ["Zr", 0.6795, 0.5029, 0.8172], ["N", 0.5693, 0.7597, 0.8617], ["O", 0.6189, 0.7469, 0.7236], ["O", 0.0398, 0.4915, 0.8124], ["O", 0.8159, 0.3826, 0.7079], ["O", 0.0063, 0.0001, 0.6529], ["O", 0.4104, 0.9248, 0.805], ["O", 0.8254, 0.1571, 0.6535], ["O", 0.7414, 0.1059, 0.7154], ["O", 0.6695, 0.353, 0.652], ["La", 0.1033, 0.4686, 0.9245], ["O", 0.1079, 0.7667, 0.8395], ["Zr", 0.2907, 0.3236, 0.6846], ["Zr", 0.0304, 0.1379, 0.8695], ["Zr", 0.7576, 0.7465, 0.8795], ["O", 0.6975, 0.095, 0.8303], ["O", 0.3506, 0.8992, 0.9067], ["O", 0.1829, 0.3424, 0.9626], ["La", 0.0273, 0.6224, 0.6927], ["La", 0.1113, 0.8975, 0.9251], ["O", 0.0045, 0.0081, 0.9624], ["O", 0.2375, 0.2976, 0.8578], ["O", 0.3616, 0.2328, 0.9046]]}, "structure_after_r2scan": {"lattice_angstrom": [[9.228, 5.328, 0.0], [-9.228, 5.328, 0.0], [0.0, 0.0, 44.443]], "sites_fractional": [["Si", 0.9972, 0.4953, 0.6167], ["Si", 0.1668, 0.8338, 0.6184], ["Si", 0.0002, 0.9983, 0.6168], ["Si", 0.1622, 0.3296, 0.616], ["Si", 0.3267, 0.6646, 0.615], ["Si", 0.3307, 0.1657, 0.6164], ["Si", 0.4878, 0.4901, 0.6159], ["Si", 0.6592, 0.8257, 0.6202], ["Si", 0.4986, 0.0009, 0.6171], ["Si", 0.6661, 0.3371, 0.6153], ["Si", 0.8424, 0.6666, 0.6167], ["Si", 0.8318, 0.1619, 0.6161], ["C", 0.1617, 0.6658, 0.6026], ["C", 0.332, 0.9993, 0.6032], ["C", 0.1656, 0.1655, 0.6021], ["C", 0.328, 0.4984, 0.6018], ["C", 0.498, 0.8326, 0.6034], ["C", 0.4965, 0.3301, 0.6018], ["C", 0.6647, 0.6606, 0.6053], ["C", 0.8287, 0.9933, 0.6036], ["C", 0.6659, 0.1669, 0.6029], ["C", 0.834, 0.4991, 0.6017], ["C", 0.0026, 0.834, 0.6025], ["C", 0.997, 0.3294, 0.6024], ["Si", 0.1652, 0.6668, 0.5601], ["Si", 0.3327, 0.9995, 0.5603], ["Si", 0.1665, 0.1663, 0.5599], ["Si", 0.3322, 0.4995, 0.5596], ["Si", 0.5004, 0.8338, 0.5605], ["Si", 0.4992, 0.3325, 0.5596], ["Si", 0.6665, 0.6657, 0.5611], ["Si", 0.8319, 0.9981, 0.5606], ["Si", 0.6665, 0.1666, 0.5601], ["Si", 0.8338, 0.5, 0.5597], ["Si", 0.0009, 0.8334, 0.5602], ["Si", 0.9994, 0.3325, 0.56], ["C", 0.1667, 0.5, 0.5459], ["C", 0.3333, 0.8333, 0.5459], ["C", 0.1667, 1.0, 0.5459], ["C", 0.3333, 0.3333, 0.5459], ["C", 0.5, 0.6667, 0.5459], ["C", 0.5, 0.1667, 0.5459], ["C", 0.6667, 0.5, 0.5459], ["C", 0.8333, 0.8333, 0.5459], ["C", 0.6667, 1.0, 0.5459], ["C", 0.8333, 0.3333, 0.5459], ["C", 0.0, 0.6667, 0.5459], ["C", 0.0, 0.1667, 0.5459], ["Si", 0.1667, 0.5, 0.5033], ["Si", 0.3333, 0.8333, 0.5033], ["Si", 0.1667, 1.0, 0.5033], ["Si", 0.3333, 0.3333, 0.5033], ["Si", 0.5, 0.6667, 0.5033], ["Si", 0.5, 0.1667, 0.5033], ["Si", 0.6667, 0.5, 0.5033], ["Si", 0.8333, 0.8333, 0.5033], ["Si", 0.6667, 1.0, 0.5033], ["Si", 0.8333, 0.3333, 0.5033], ["Si", 0.0, 0.6667, 0.5033], ["Si", 0.0, 0.1667, 0.5033], ["C", 0.1667, 0.6667, 0.4891], ["C", 0.3333, 0.0, 0.4891], ["C", 0.1667, 0.1667, 0.4891], ["C", 0.3333, 0.5, 0.4891], ["C", 0.5, 0.8333, 0.4891], ["C", 0.5, 0.3333, 0.4891], ["C", 0.6667, 0.6667, 0.4891], ["C", 0.8333, 0.0, 0.4891], ["C", 0.6667, 0.1667, 0.4891], ["C", 0.8333, 0.5, 0.4891], ["C", 0.0, 0.8333, 0.4891], ["C", 0.0, 0.3333, 0.4891], ["Si", 0.1667, 0.6667, 0.4466], ["Si", 0.3333, 0.0, 0.4466], ["Si", 0.1667, 0.1667, 0.4466], ["Si", 0.3333, 0.5, 0.4466], ["Si", 0.5, 0.8333, 0.4466], ["Si", 0.5, 0.3333, 0.4466], ["Si", 0.6667, 0.6667, 0.4466], ["Si", 0.8333, 0.0, 0.4466], ["Si", 0.6667, 0.1667, 0.4466], ["Si", 0.8333, 0.5, 0.4466], ["Si", 0.0, 0.8333, 0.4466], ["Si", 0.0, 0.3333, 0.4466], ["C", 1.0, 0.5, 0.4326], ["C", 0.1667, 0.8333, 0.4326], ["C", 0.0, 0.0, 0.4326], ["C", 0.1667, 0.3333, 0.4326], ["C", 0.3333, 0.6667, 0.4326], ["C", 0.3333, 0.1667, 0.4326], ["C", 0.5, 0.5, 0.4326], ["C", 0.6667, 0.8333, 0.4326], ["C", 0.5, 1.0, 0.4326], ["C", 0.6667, 0.3333, 0.4326], ["C", 0.8333, 0.6667, 0.4326], ["C", 0.8333, 0.1667, 0.4326], ["Si", 1.0, 0.5, 0.39], ["Si", 0.1667, 0.8333, 0.39], ["Si", 0.0, 0.0, 0.39], ["Si", 0.1667, 0.3333, 0.39], ["Si", 0.3333, 0.6667, 0.39], ["Si", 0.3333, 0.1667, 0.39], ["Si", 0.5, 0.5, 0.39], ["Si", 0.6667, 0.8333, 0.39], ["Si", 0.5, 1.0, 0.39], ["Si", 0.6667, 0.3333, 0.39], ["Si", 0.8333, 0.6667, 0.39], ["Si", 0.8333, 0.1667, 0.39], ["C", 0.1667, 0.6667, 0.3758], ["C", 0.3333, 0.0, 0.3758], ["C", 0.1667, 0.1667, 0.3758], ["C", 0.3333, 0.5, 0.3758], ["C", 0.5, 0.8333, 0.3758], ["C", 0.5, 0.3333, 0.3758], ["C", 0.6667, 0.6667, 0.3758], ["C", 0.8333, 0.0, 0.3758], ["C", 0.6667, 0.1667, 0.3758], ["C", 0.8333, 0.5, 0.3758], ["C", 0.0, 0.8333, 0.3758], ["C", 0.0, 0.3333, 0.3758], ["H", 0.1667, 0.6667, 0.3517], ["H", 0.3333, 0.0, 0.3517], ["H", 0.1667, 0.1667, 0.3517], ["H", 0.3333, 0.5, 0.3517], ["H", 0.5, 0.8333, 0.3517], ["H", 0.5, 0.3333, 0.3517], ["H", 0.6667, 0.6667, 0.3517], ["H", 0.8333, 0.0, 0.3517], ["H", 0.6667, 0.1667, 0.3517], ["H", 0.8333, 0.5, 0.3517], ["H", 0.0, 0.8333, 0.3517], ["H", 0.0, 0.3333, 0.3517], ["Si", 0.9974, 0.5035, 0.9995], ["Si", 0.1707, 0.8355, 0.0014], ["Si", 0.0023, 0.0016, 0.0], ["Si", 0.1701, 0.3354, 0.0003], ["Si", 0.3279, 0.6626, 0.0002], ["Si", 0.3353, 0.1689, 0.0002], ["Si", 0.5034, 0.5045, 0.0011], ["Si", 0.6714, 0.8383, 0.9989], ["Si", 0.5014, 0.9964, 0.0005], ["Si", 0.6666, 0.3361, 0.9978], ["Si", 0.8394, 0.6714, 0.9996], ["Si", 0.8373, 0.1717, 0.9995], ["C", 0.1653, 0.6664, 0.0146], ["C", 0.3376, 0.0034, 0.0143], ["C", 0.1679, 0.1678, 0.0139], ["C", 0.3347, 0.5008, 0.0147], ["C", 0.5002, 0.8296, 0.0136], ["C", 0.5014, 0.3358, 0.0139], ["C", 0.6716, 0.6717, 0.0131], ["C", 0.8359, 0.0034, 0.0138], ["C", 0.6682, 0.1684, 0.0129], ["C", 0.8323, 0.5016, 0.0139], ["C", 0.0031, 0.8366, 0.0143], ["C", 0.0035, 0.3381, 0.0133], ["Si", 0.166, 0.6661, 0.0567], ["Si", 0.3343, 0.001, 0.0567], ["Si", 0.1668, 0.1667, 0.0566], ["Si", 0.3333, 0.5, 0.0568], ["Si", 0.5001, 0.8322, 0.0564], ["Si", 0.5005, 0.3335, 0.0564], ["Si", 0.6677, 0.6678, 0.0563], ["Si", 0.8334, 0.0003, 0.0564], ["Si", 0.6669, 0.1673, 0.056], ["Si", 0.8328, 0.5, 0.0563], ["Si", 0.0002, 0.8337, 0.0567], ["Si", 0.0007, 0.3344, 0.0563], ["C", 0.1667, 0.5, 0.0707], ["C", 0.3333, 0.8333, 0.0707], ["C", 0.1667, 1.0, 0.0707], ["C", 0.3333, 0.3333, 0.0707], ["C", 0.5, 0.6667, 0.0707], ["C", 0.5, 0.1667, 0.0707], ["C", 0.6667, 0.5, 0.0707], ["C", 0.8333, 0.8333, 0.0707], ["C", 0.6667, 1.0, 0.0707], ["C", 0.8333, 0.3333, 0.0707], ["C", 0.0, 0.6667, 0.0707], ["C", 0.0, 0.1667, 0.0707], ["Si", 0.1667, 0.5, 0.1133], ["Si", 0.3333, 0.8333, 0.1133], ["Si", 0.1667, 1.0, 0.1133], ["Si", 0.3333, 0.3333, 0.1133], ["Si", 0.5, 0.6667, 0.1133], ["Si", 0.5, 0.1667, 0.1133], ["Si", 0.6667, 0.5, 0.1133], ["Si", 0.8333, 0.8333, 0.1133], ["Si", 0.6667, 1.0, 0.1133], ["Si", 0.8333, 0.3333, 0.1133], ["Si", 0.0, 0.6667, 0.1133], ["Si", 0.0, 0.1667, 0.1133], ["C", 0.1667, 0.6667, 0.1275], ["C", 0.3333, 0.0, 0.1275], ["C", 0.1667, 0.1667, 0.1275], ["C", 0.3333, 0.5, 0.1275], ["C", 0.5, 0.8333, 0.1275], ["C", 0.5, 0.3333, 0.1275], ["C", 0.6667, 0.6667, 0.1275], ["C", 0.8333, 0.0, 0.1275], ["C", 0.6667, 0.1667, 0.1275], ["C", 0.8333, 0.5, 0.1275], ["C", 0.0, 0.8333, 0.1275], ["C", 0.0, 0.3333, 0.1275], ["Si", 0.1667, 0.6667, 0.17], ["Si", 0.3333, 0.0, 0.17], ["Si", 0.1667, 0.1667, 0.17], ["Si", 0.3333, 0.5, 0.17], ["Si", 0.5, 0.8333, 0.17], ["Si", 0.5, 0.3333, 0.17], ["Si", 0.6667, 0.6667, 0.17], ["Si", 0.8333, 0.0, 0.17], ["Si", 0.6667, 0.1667, 0.17], ["Si", 0.8333, 0.5, 0.17], ["Si", 0.0, 0.8333, 0.17], ["Si", 0.0, 0.3333, 0.17], ["C", 1.0, 0.5, 0.184], ["C", 0.1667, 0.8333, 0.184], ["C", 0.0, 0.0, 0.184], ["C", 0.1667, 0.3333, 0.184], ["C", 0.3333, 0.6667, 0.184], ["C", 0.3333, 0.1667, 0.184], ["C", 0.5, 0.5, 0.184], ["C", 0.6667, 0.8333, 0.184], ["C", 0.5, 1.0, 0.184], ["C", 0.6667, 0.3333, 0.184], ["C", 0.8333, 0.6667, 0.184], ["C", 0.8333, 0.1667, 0.184], ["Si", 1.0, 0.5, 0.2266], ["Si", 0.1667, 0.8333, 0.2266], ["Si", 0.0, 0.0, 0.2266], ["Si", 0.1667, 0.3333, 0.2266], ["Si", 0.3333, 0.6667, 0.2266], ["Si", 0.3333, 0.1667, 0.2266], ["Si", 0.5, 0.5, 0.2266], ["Si", 0.6667, 0.8333, 0.2266], ["Si", 0.5, 1.0, 0.2266], ["Si", 0.6667, 0.3333, 0.2266], ["Si", 0.8333, 0.6667, 0.2266], ["Si", 0.8333, 0.1667, 0.2266], ["C", 0.1667, 0.6667, 0.2408], ["C", 0.3333, 0.0, 0.2408], ["C", 0.1667, 0.1667, 0.2408], ["C", 0.3333, 0.5, 0.2408], ["C", 0.5, 0.8333, 0.2408], ["C", 0.5, 0.3333, 0.2408], ["C", 0.6667, 0.6667, 0.2408], ["C", 0.8333, 0.0, 0.2408], ["C", 0.6667, 0.1667, 0.2408], ["C", 0.8333, 0.5, 0.2408], ["C", 0.0, 0.8333, 0.2408], ["C", 0.0, 0.3333, 0.2408], ["H", 0.1667, 0.6667, 0.2649], ["H", 0.3333, 0.0, 0.2649], ["H", 0.1667, 0.1667, 0.2649], ["H", 0.3333, 0.5, 0.2649], ["H", 0.5, 0.8333, 0.2649], ["H", 0.5, 0.3333, 0.2649], ["H", 0.6667, 0.6667, 0.2649], ["H", 0.8333, 0.0, 0.2649], ["H", 0.6667, 0.1667, 0.2649], ["H", 0.8333, 0.5, 0.2649], ["H", 0.0, 0.8333, 0.2649], ["H", 0.0, 0.3333, 0.2649], ["O", 0.3428, 0.531, 0.7019], ["Zr", 0.4013, 0.2405, 0.8592], ["Zr", 0.8698, 0.2677, 0.8077], ["O", 0.9824, 0.5052, 0.9623], ["O", 0.9259, 0.954, 0.7416], ["N", 0.6385, 0.806, 0.6594], ["Zr", 0.9768, 0.5532, 0.86], ["O", 0.2537, 0.039, 0.8426], ["O", 0.4988, 0.9765, 0.9639], ["Zr", 0.8607, 0.0316, 0.9352], ["N", 0.003, 0.2414, 0.7771], ["O", 0.8696, 0.6683, 0.6534], ["O", 0.4558, 0.4611, 0.6525], ["O", 0.8664, 0.7043, 0.7915], ["Zr", 0.3556, 0.5279, 0.859], ["O", 0.3365, 0.1775, 0.9627], ["O", 0.6054, 0.5277, 0.7725], ["Zr", 0.112, 0.1441, 0.7513], ["Zr", 0.3528, 0.0679, 0.7969], ["O", 0.2299, 0.1177, 0.7109], ["La", 0.8628, 0.9911, 0.6886], ["O", 0.178, 0.5731, 0.871], ["Zr", 0.1763, 0.4798, 0.7813], ["O", 0.3387, 0.5032, 0.9086], ["O", 0.6932, 0.0475, 0.9063], ["N", 0.9053, 0.9207, 0.8994], ["O", 0.0641, 0.4921, 0.7425], ["O", 0.7795, 0.3893, 0.8355], ["La", 0.3371, 0.8542, 0.857], ["Zr", 0.444, 0.5372, 0.7433], ["O", 0.4832, 0.4068, 0.7133], ["O", 0.4991, 0.2698, 0.8118], ["O", 0.3624, 0.8516, 0.7069], ["O", 0.5243, 0.4652, 0.8492], ["O", 0.5162, 0.1657, 0.7016], ["O", 0.1398, 0.0074, 0.7858], ["O", 0.9878, 0.6517, 0.9014], ["O", 0.5011, 0.5094, 0.964], ["O", 0.3289, 0.1683, 0.6542], ["O", 0.0552, 0.2277, 0.7151], ["Zr", 0.7835, 0.7517, 0.7541], ["La", 0.4741, 0.7822, 0.9299], ["O", 0.3096, 0.6454, 0.9633], ["Zr", 0.7341, 0.1908, 0.8738], ["O", 0.8356, 0.6564, 0.7217], ["Zr", 0.3562, 0.3629, 0.9379], ["Zr", 0.3262, 0.0164, 0.6853], ["O", 0.1614, 0.3208, 0.6528], ["O", 0.4336, 0.0862, 0.7571], ["O", 0.2798, 0.3574, 0.7626], ["O", 0.6665, 0.8374, 0.783], ["Zr", 0.0066, 0.8551, 0.8194], ["O", 0.844, 0.379, 0.8969], ["Zr", 0.8027, 0.514, 0.9342], ["La", 0.666, 0.5875, 0.6797], ["N", 0.6639, 0.3436, 0.959], ["Zr", 0.6914, 0.204, 0.6779], ["O", 0.6838, 0.8563, 0.9611], ["La", 0.5038, 0.1345, 0.9302], ["La", 0.5086, 0.9084, 0.7548], ["O", 0.3145, 0.547, 0.8179], ["Zr", 0.4466, 0.7383, 0.6842], ["Zr", 0.6836, 0.8883, 0.826], ["La", 0.606, 0.322, 0.7429], ["O", 0.1799, 0.8387, 0.9653], ["O", 0.1816, 0.8461, 0.6561], ["O", 0.9339, 0.2393, 0.8536], ["O", 0.5012, 0.0164, 0.6546], ["O", 0.8555, 0.6794, 0.9625], ["O", 0.0199, 0.2077, 0.9098], ["N", 0.8911, 0.9449, 0.8375], ["Zr", 0.9129, 0.2841, 0.7364], ["O", 0.3135, 0.6647, 0.6516], ["O", 0.9945, 0.4876, 0.6533], ["O", 0.5297, 0.1531, 0.8723], ["O", 0.6775, 0.5704, 0.9088], ["O", 0.8229, 0.6484, 0.8479], ["O", 0.3566, 0.6527, 0.7601], ["O", 0.7603, 0.2638, 0.7704], ["O", 0.8524, 0.1779, 0.9628], ["Zr", 0.6722, 0.4905, 0.8176], ["N", 0.5592, 0.7449, 0.8624], ["O", 0.6138, 0.7342, 0.7236], ["O", 0.0288, 0.4745, 0.8118], ["O", 0.812, 0.3733, 0.7081], ["O", 0.0071, 0.9993, 0.653], ["O", 0.3999, 0.9143, 0.8044], ["O", 0.8234, 0.1533, 0.6534], ["O", 0.7354, 0.0952, 0.7146], ["O", 0.6685, 0.3497, 0.6522], ["La", 0.0944, 0.4524, 0.9253], ["O", 0.0971, 0.7513, 0.8404], ["Zr", 0.2868, 0.3153, 0.6839], ["Zr", 0.0229, 0.1263, 0.8692], ["Zr", 0.7461, 0.7301, 0.8801], ["O", 0.6893, 0.0769, 0.8302], ["O", 0.3388, 0.8874, 0.9067], ["O", 0.1843, 0.3385, 0.9626], ["La", 0.0231, 0.616, 0.6926], ["La", 0.0979, 0.8799, 0.9258], ["O", 0.9993, 0.0006, 0.9625], ["O", 0.2303, 0.2857, 0.8579], ["O", 0.3673, 0.2343, 0.9042]]}, "definitions": "The barrier for holes is the channel's valence edge less the insulator's, and that for electrons is the insulator's conduction edge less the channel's. By our own rule, the glass's valence edge passes over one filled level for every 20 anions, which in oxides usually puts it 0.2 to 0.7 eV under the highest, and with nitrogen can put it further. Its conduction edge passes over up to as many empty levels that are spread over fewer than ten atoms.", "run_times": ["r²SCAN and HSE06 on the channel's crystal (8 atoms): 8 s on 16 vCPUs (Intel Xeon).", "melt, quench and vibrations of the glass with PET-MAD, 6 runs (94 atoms): 1,586 to 2,469 s each on 4 vCPUs (AMD EPYC).", "r²SCAN relaxation of the glass in the DFT code, 6 runs (94 atoms): 248 to 371 s each on 16 vCPUs (Intel Xeon).", "levels of the glass in the DFT code, once with HSE06 and twice with dielectric-dependent PBE0, 6 runs (94 atoms): 337 to 538 s each on 16 vCPUs (Intel Xeon).", "melt and quench of the insulator on the channel with PET-MAD, 10 runs (271 atoms): 1,190 to 2,723 s each on 16 vCPUs (AMD EPYC).", "r²SCAN relaxation of the stack in the DFT code, 10 runs (367 atoms): 217 to 417 s each on 16 vCPUs (Intel Xeon)."]}